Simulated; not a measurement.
{"formula": "Ag4SF4", "space_group": "C2/m", "property": "plasma frequency and Fermi velocity", "method": {"name": "r²SCAN", "program": "The DFT code and BoltzTraP2 26.3.1", "known_error": "In our tests on 28 metals, its plasma frequencies missed the measured ones by 13% in the median and were mostly too high, most of all in the magnets Fe and FeSn, at 1.7 and 2.6 times the measured."}, "notes": ["BoltzTraP2 interpolated the bands from 2998 irreducible k-points. The sums over the Fermi surface are at 300 K, without spin–orbit coupling. The plasma frequency is Drude's, unscreened. All electrons are taken to have one mean free path λ, which isn't calculated. Correlations that make electrons heavier are left out."], "values": {"plasma_frequency_eV": 2.33, "rms_fermi_velocity_1e5_m_per_s": 2.76, "resistivity_times_mean_free_path_1e-16_ohm_m2": 27.6, "lowest_plasma_frequency_eV": 1.21, "highest_plasma_frequency_eV": 3.48, "resistivity_times_mean_free_path_along_best_axis_1e-16_ohm_m2": 13.8, "resistivity_times_mean_free_path_along_worst_axis_1e-16_ohm_m2": 84.4}, "structure": {"cell": {"a": 11.716, "b": 3.418, "c": 8.351, "beta": 120.37}, "sites": [["Ag", "4i", 0.2067, 0, 0.2965], ["Ag", "4i", 0.4127, 0, 0.132], ["S", "2a", 0, 0, 0], ["F", "4i", 0.1878, 0, 0.8065], ["F", "4i", 0.3728, 0, 0.5825]], "relaxed_in": "r²SCAN", "starting_structure": "a calculated one from the Alexandria database"}, "ground_state": {"method": "r²SCAN", "program": "dft", "energy_above_hull_meV_per_atom": 65, "magnetic_order": "none"}, "notes_on_the_results": {"notes": ["The plasma frequency is 3.48 eV along b, 1.67 at 16° from the normal to the ab plane and 1.21 at 16° from a, with a root mean square of 2.33. On their own k-mesh, these sums have 0.44 states per eV and atom at the Fermi level.", "The resistivity times λ is 13.8 × 10⁻¹⁶ Ω m² along b, 40.8 at 16° from the normal to the ab plane and 84.4 at 16° from a, with a harmonic mean of 27.6."]}, "run_times": {"this_property": ["r²SCAN single point with band energies, 9 runs (9 atoms, 300 k-points): from 9 s (bands at 320 k-points) to 35 s (bands at 999 k-points) on 16 vCPUs, summing to 2.3 min.", "BoltzTraP2, band interpolation and Boltzmann transport, 4 runs (9 atoms, 2 bands): from 3 s (148 irreducible k-points) to 52 s (2,998 irreducible k-points) on 4 vCPUs (AMD EPYC), summing to 65 s.", "Together these used 42 vCPU-minutes."]}}